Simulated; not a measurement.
{"formula": "Au2BiSb", "space_group": "Pmmn", "property": "optical response and colour of a metal", "method": {"name": "r²SCAN+rVV10", "program": "dft", "known_error": "In our tests on 21 metals, its reflectance near 633 nm missed the measured one by 4 percentage points in the median, but by 19 to 28 in copper, TiN and AuAl₂, and in an earlier test by 38 in VN."}, "notes": ["The spectrum is that of independent particles, without local fields or spin–orbit coupling. The free electrons' damping isn't calculated, but taken as 0.1 eV. The transitions between bands are smeared by 0.1 eV, and their lifetimes, which would smooth peaks and dips, are left out.", "A reflectance is a flat surface's at normal incidence, and the colour is that of its mirror reflection in daylight. They and ε are means over polarisations. The film is free-standing and has that mean ε, and the sunlight is AM1.5G. The sphere is far smaller than the wavelength, and a value for a range is a mean over photon energy. The dip is the lowest clear local minimum from 390 to 750 nm, and its place is only rough.", "r²SCAN+rVV10 puts the filled d bands of Au too high, so any transitions from them begin too low, in a true metal by some tenths of an eV.", "The lowest plasmon is taken as the first energy at which ε₁ rises through zero with an ε₂ under 2, or under 5 if that zero is sharp. The strongest peak of energy loss can lie far higher. Over 8 eV ε₁ often grazes zero, so the plasmon can be many eV wide, and another zero could have counted. Its energy hasn't been tested against measurement."], "structure": {"origin_choice": 2, "cell": {"a": 4.481, "b": 5.564, "c": 7.772}, "sites": [["Au", "4e", 0.25, 0.5007, 0.2331], ["Bi", "2a", 0.25, 0.25, 0.5802], ["Sb", "2b", 0.25, 0.75, 0.9095]], "relaxed_in": "r²SCAN+rVV10", "starting_structure": "a calculated one from the Alexandria database"}, "values": {"unscreened_plasma_energy_of_free_electrons_eV": 7.01, "least_unscreened_plasma_energy_over_polarisations_eV": 6.45, "polarisation_of_plasmon_and_onset": "along a", "lowest_plasmon_eV": 11.62, "interband_onset_eV": null, "reflectance_percent": {"450 nm": 57, "550 nm": 61, "633 nm": 66, "650 nm": 66}, "permittivity_at_633_nm": {"ε1": -10, "ε2": 16}, "dip_in_reflectance": {"wavelength_nm": 450, "reflectance_percent": 57}, "interband_ε2": {"0.5 eV": 97, "0.75 eV": 58, "1 eV": 30, "1.25 eV": 21, "1.5 eV": 18, "2 eV": 16, "3 eV": 16, "5 eV": 5.4}, "plasmonic_quality_−ε1/ε2_at_633_nm": 0.63, "colour_CIELAB": {"L*": 83, "a*": 2, "b*": 4, "C*": 5}, "sunlight_absorbed_by_an_opaque_piece_percent": 26, "daylight_through_a_10_nm_film_percent": 26, "width_of_hyperbolic_range_eV": 0.0, "absorption_of_a_small_sphere_in_water_um2_per_um3": {"400 to 700 nm": 16, "700 to 1350 nm": 3.2}, "mean_interband_ε2_from_800_to_2500_nm": 41}, "ground_state": {"method": "r²SCAN+rVV10", "program": "dft", "energy_above_hull_meV_per_atom": 29, "magnetic_order": "none"}, "notes_on_the_results": {"notes": ["The free electrons' plasma energy is 7.01 eV (7.5 along a, 7.1 along b and 6.5 along c). The plasmon is given for light polarised along a, where the crystal conducts best. With the transitions between bands, the lowest plasmon lies at 11.62 eV, where that polarisation's ε₁ rises through zero and ε₂, with the free electrons' part, is 1.5.", "For light polarised along a, the ε₂ of the transitions between bands is already over 1 at 0.3 eV, the lowest energy that is looked at, so no onset is given. A clear window, in which it stays under 1 just above the plasmon, is looked for only where the plasmon lies under 5 eV.", "At 633 nm, depending on the polarisation, it reflects 68% along a, 60% along b and 69% along c, a contrast of 8 points by the unrounded values.", "The absorption of a small sphere of it in water has no strong, clear peak between 0.5 and 5 eV, but rises to 100 μm² per μm³ by 5 eV. The sphere's plasmon needs ε₁ near −3.5 and a small ε₂."]}, "run_times": {"this_property": ["r²SCAN+rVV10 single point with independent-particle optics (8 atoms, 320 k-points, 160-point k-mesh for the optics, 125 bands, k·p interpolation between the k-points): 1.8 min on 4 vCPUs (AMD EPYC)."]}}